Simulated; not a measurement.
{"formula": "K3LaEr2S6", "space_group": "C2/m", "property": "effective masses", "method": {"name": "r²SCAN+rVV10 without spin–orbit coupling or phonons, as the bare bands' conductivity masses, averaged over each edge's carriers at 300 K", "program": "Our DFT code and BoltzTraP2 26.3.1", "known_error": "We have no test with 4f electrons in the core, and in our tests against HSE06 with spin–orbit coupling, r²SCAN's mean masses were 8% off for the electrons of 12 semiconductors and 13% off for the holes of nine, which were mostly too light."}, "notes": ["A carrier's mass is the harmonic mean over directions.", "The distance to the next band is the least at one k-point, among the states within 0.1 eV of the edge.", "Real 4f levels, which are left out, can lie within the gap, and then take the place of a band edge.", "Coordinates of k are in the reciprocal axes of the conventional cell.", "The remaining notes are on the crystal's structure and ground state.", "Er is calculated as trivalent, with its 4f electrons held in the core, so their moment and levels are left out. Its PAW file is pslibrary's, regenerated with an added f projector that was set by agreement with VASP.", "The gap in r²SCAN+rVV10 is usually too narrow, but the 4f levels that are left out, above all Pr's and Tb's, can really lie inside a wide gap, and make the real one narrower still."], "values": {"electron_mass_mₑ": 0.61, "electron_masses_by_direction_mₑ": {"along b": 0.56, "at 8° from a": 0.58, "at 8° from the normal to the ab plane": 0.71}, "electron_density_of_states_mass_mₑ": 1.4, "effective_density_of_conduction_states_at_300_K_per_cm3": 4.1e+19, "conduction_bottom_at": "zone-boundary point k = (0, 1, 0)", "distance_to_the_next_conduction_band_eV": 0.31, "hole_mass_mₑ": 1.0, "hole_masses_by_direction_mₑ": {"along b": 0.76, "along a": 0.76, "normal to the ab plane": 3.9}, "hole_density_of_states_mass_mₑ": 1.8, "effective_density_of_valence_states_at_300_K_per_cm3": 6.3e+19, "valence_top_at": "Γ", "distance_to_the_next_valence_band_eV": 0.0}, "structure": {"cell": {"a": 7.061, "b": 12.232, "c": 7.638, "beta": 108}, "sites": [["K", "2a", 0, 0, 0], ["K", "4g", 0, 0.3355, 0], ["La", "2d", 0, 0.5, 0.5], ["Er", "4h", 0, 0.1669, 0.5], ["S", "4i", 0.2199, 0, 0.7049], ["S", "8j", 0.2428, 0.3258, 0.7053]], "relaxed_in": "r²SCAN+rVV10", "starting_structure": "a calculated one from the Alexandria database"}, "ground_state": {"method": "r²SCAN+rVV10", "program": "our DFT code", "energy_above_hull_meV_per_atom": 10, "magnetic_order_without_4f_moments": "none"}, "notes_on_the_results": {"notes": ["Two bands meet at the valence top, to within 5 meV."]}, "run_times": {"this_property": ["Our DFT code, r²SCAN+rVV10 single point with band energies, 6 runs (12 atoms, 40 k-points): from 12 s (bands at 55 k-points) to 22 s (bands at 293 k-points) on 16 vCPUs (Intel Xeon), summing to 1.7 min.", "BoltzTraP2, band interpolation and Boltzmann transport (12 atoms, 7 bands, 726 irreducible k-points): 28 s on 4 vCPUs (AMD EPYC).", "Together these used 29 vCPU-minutes."]}}